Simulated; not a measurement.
{"material": "amorphous Ge₂₃As₁₈Se₄₁Te₁₈", "nominal_atomic_percent": {"As": 18.0, "Ge": 23.0, "Se": 41.0, "Te": 18.0}, "how_its_cells_were_made": "A learned potential (a NEP) cooled 6 melts of about 100 atoms (starting temperature 1200 K) at 0.7 K/ps, under 0.3 GPa, and another, PET-MAD, annealed them. VASP, in r²SCAN+rVV10 without spin, then relaxed each glass's atoms and volume at 0 K. The melts were cooled under a load, which was chosen to bring six trial glasses near their measured densities. So fast a quench leaves more disorder than a real glass has, and the composition may really crystallise or unmix.", "cell": "Number 5 of 6. One cell's values scatter about the glass's.", "atoms_in_the_cell": {"As": 18, "Ge": 23, "Se": 41, "Te": 18}, "structure": {"method": "A learned potential's quench, last relaxed in r²SCAN+rVV10 by our DFT code.", "cubic_cell_side_angstrom": 14.469, "positions_angstrom": {"As": [[9.6, 1.33, 11.49], [4.33, 8.4, 10.27], [10.38, 13.13, 2.14], [0.98, 1.64, 13.64], [14.35, 2.74, 4.17], [10.2, 9.64, 10.6], [9.5, 13.2, 6.67], [6.52, 11.35, 10.73], [7.79, 9.2, 10.48], [9.27, 4.12, 13.62], [0.93, 9.79, 5.19], [12.54, 5.1, 12.42], [8.2, 13.7, 8.75], [1.61, 4.53, 4.44], [12.73, 3.74, 5.77], [8.11, 13.05, 11.6], [12.45, 8.21, 0.25], [8.42, 4.47, 6.85]], "Ge": [[3.15, 12.84, 13.71], [13.95, 5.18, 1.39], [3.38, 0.25, 3.78], [12.21, 10.68, 4.55], [3.68, 9.27, 6.94], [2.45, 9.98, 12.93], [8.86, 11.81, 3.6], [3.75, 11.12, 3.8], [1.64, 1.12, 9.64], [6.4, 4.92, 4.41], [10.31, 12.07, 11.12], [9.3, 2.49, 7.98], [5.86, 6.44, 7.87], [5.21, 2.75, 1.45], [2.17, 0.36, 6.59], [3.39, 1.79, 12.96], [10.39, 1.02, 6.32], [8.51, 1.95, 2.8], [14.37, 12.13, 12.01], [13.83, 7.95, 10.63], [10.17, 11.53, 0.25], [12.24, 11.37, 8.4], [7.26, 6.21, 1.27]], "Se": [[0.18, 10.12, 13.48], [1.5, 2.43, 7.62], [11.53, 13.38, 9.5], [1.25, 14.0, 4.57], [13.41, 2.96, 2.01], [2.99, 7.81, 12.2], [7.97, 11.72, 13.67], [7.23, 1.44, 8.56], [4.38, 0.76, 5.89], [10.71, 2.79, 9.88], [2.97, 2.07, 2.35], [5.96, 8.75, 7.32], [5.17, 5.23, 2.34], [4.32, 6.08, 9.64], [10.37, 9.92, 8.19], [11.79, 6.23, 1.46], [4.85, 5.02, 6.24], [1.24, 6.08, 2.66], [13.4, 8.62, 4.51], [3.88, 10.8, 0.18], [10.34, 9.19, 0.86], [2.56, 7.91, 5.34], [6.33, 12.26, 8.5], [7.7, 13.25, 5.12], [13.8, 10.47, 9.93], [9.95, 10.06, 4.83], [1.57, 10.58, 3.0], [4.8, 0.02, 13.76], [3.69, 11.52, 6.16], [10.6, 1.51, 3.98], [12.64, 12.02, 2.7], [11.68, 12.45, 13.08], [13.08, 12.1, 6.31], [6.94, 2.57, 4.5], [4.06, 3.8, 13.95], [8.87, 4.13, 1.59], [11.85, 7.47, 12.35], [2.47, 9.25, 8.96], [2.72, 11.89, 11.47], [8.09, 6.03, 8.63], [4.72, 13.03, 2.75]], "Te": [[1.65, 13.23, 8.53], [13.64, 4.9, 9.97], [5.34, 9.09, 3.42], [7.13, 10.62, 2.03], [10.27, 5.4, 5.24], [12.14, 6.92, 8.82], [7.39, 8.63, 12.99], [6.48, 5.94, 13.12], [14.18, 1.48, 11.35], [0.86, 13.67, 0.17], [11.02, 2.04, 13.57], [7.53, 2.82, 12.23], [0.45, 5.34, 13.47], [3.87, 2.08, 10.46], [8.05, 6.95, 4.47], [7.89, 0.04, 1.23], [0.09, 5.53, 6.4], [12.88, 1.36, 7.0]]}}, "density": {"method": "The volume that VASP's r²SCAN+rVV10 gave after the learned potential's quench.", "known_error": "It was about 4% under the measured density in 32 chalcogenide glasses and films.", "g_per_cm3": 4.69}, "thermal_conductivity": {"method": "Calculated by the harmonic theory of Allen and Feldman, in r²SCAN+rVV10 without spin, by our plane-wave PAW DFT code. That relaxed the cell's atoms again at its volume, to 0.003 eV/Å, and found its force constants by perturbation theory, at 300 eV and Γ. They were interpolated to 4×4×4 wavevectors, with the long-ranged forces of the Born charges. A mode's diffusivity sums its couplings to the others by the heat flux, and we gave that sum's delta function a Gaussian's standard deviation of 0.38 meV, which is four spacings of the lower half of the modes. The modes have Bose–Einstein statistics, and the structure is frozen at every temperature. Anharmonicity, the long free paths of sound waves, any electrons' heat and a film's interfaces are left out.", "known_error": "It usually reads low, and it failed its check on changes. For about 35 chalcogenide glasses and films at room temperature, it gave a median of about 0.75 of the measured value, and 0.6 to 1.15 for eight in ten. Most bulk selenides read about 0.7, as did Ge₂Sb₂Te₅, the best-measured film, while one laboratory's films and two Te-rich glasses mostly read high. It followed the changes among bulk Ge–Ga–Se glasses, but among like tellurides it did worse than assuming none. Other temperatures are unchecked, and many such glasses soften or crystallise below 600 K.", "at_300_k_w_per_m_k": 0.134, "along_x_y_and_z_at_300_k_w_per_m_k": [0.102, 0.132, 0.168], "by_temperature_w_per_m_k": {"100 K": 0.122, "150 K": 0.129, "200 K": 0.132, "250 K": 0.133, "300 K": 0.134, "400 K": 0.135, "500 K": 0.135, "600 K": 0.136}}, "dielectric_response": {"method": "Perturbation theory in r²SCAN+rVV10 by our DFT code, on one shifted k-point, with the ions' part from the harmonic modes at Γ. One soft mode can dominate that part in a cell.", "known_error": "These weren't checked against measurements, and defect levels in a quenched cell's gap can inflate them. In 99 chalcogenide cells the electronic constant was a median 6% above that of a method in VASP, and the static one 9%. In this cell, the program warned that the k-points may be too few for this response.", "electronic_dielectric_constant": 9.56, "static_dielectric_constant": 14.2, "mean_born_charges_e": {"As": 1.12, "Ge": 2.33, "Se": -1.51, "Te": -0.66}}, "run_times": ["r²SCAN+rVV10 relaxation, perturbation theory with a field and Allen–Feldman sums in our DFT code (100 atoms): 1,041 s on 16 vCPUs (AMD EPYC)."]}